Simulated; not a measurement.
{"formula": "Cu2HgSiS4", "space_group": "Pmn2_1", "property": "point defect", "of": {"defect": "Al on Si's site"}, "method": {"name": "HSE06 supercell at one k-point, with the atoms held where r²SCAN left them after a search in PBEsol, and corrected for its size", "program": "VASP 6.6.1, with our DFT code for the band gap and the permittivities, and pydefect 0.10.1 for the correction", "known_error": "Only two deep acceptors' levels were checked, which were 0.06 and 0.13 eV deeper than measured."}, "notes": ["Charges from +1 to −1 were calculated, in a supercell of 64 atoms whose images lie 11.8 Å apart. There, at one mean-value k-point, away from Γ, VASP relaxed six defect structures with PBEsol, and then, with r²SCAN, the best at each charge that the defect held. A relaxation stops, often at its first step in the second functional, once it is predicted to gain under 4 meV more in the first or 8 meV in the second, and that gain is counted. One that runs out of steps may have up to 50 meV left. The size correction (after Kumagai and Oba) uses a static permittivity of 10.2 to 15.0 by axis.", "Only the nearest neighbours are listed, so longer bonds may be left out.", "A shallow level's depth isn't the hybrid's own, since the model takes its mass and permittivity from the study in r²SCAN.", "The remaining notes are on the crystal's structure and ground state.", "r²SCAN puts Cu's and Ag's filled d levels too high, so such a compound's gap is typically 0.6 to 1.1 eV too narrow, and can close."], "caution": "Some of these results are doubtful; see the notes after them.", "structure": {"cell": {"a": 7.609, "b": 6.447, "c": 6.266}, "sites": [["Cu", "4b", 0.2489, 0.1734, 0], ["Hg", "2a", 0, 0.3478, 0.4948], ["Si", "2a", 0, 0.6813, 0.0055], ["S", "2a", 0, 0.3576, 0.0893], ["S", "2a", 0, 0.7116, 0.6647], ["S", "4b", 0.2228, 0.8407, 0.1362]], "relaxed_in": "r²SCAN", "starting_structure": "a calculated one from the Materials Project"}, "values": {"host_band_gap_eV": 1.64, "stable_charges": [0, -1], "transition_levels": [{"charges": "0/-1", "above_valence_band_eV": 0.07, "below_conduction_band_eV": 1.57, "kind": "shallow acceptor"}]}, "ground_state": {"method": "r²SCAN", "program": "our DFT code", "energy_above_hull_meV_per_atom": 0, "magnetic_order": "none"}, "notes_on_the_results": {"notes": ["VASP then ran HSE06 on two of the defect's structures and on the perfect cell, with the atoms held. Those are the states that were stable in r²SCAN or might become so, and the hybrid hasn't tested any other charge. The valence-band top is the perfect cell's highest level, moved by r²SCAN's step from its k-point to the true top, and the gap of 1.6 eV is HSE06's by our DFT code. These values leave out spin–orbit coupling, which hardly changes the ground state's gap.", "As the Fermi level rises through the gap, the defect's charge goes from 0 to −1. (0/−1) is shallow: no deeper state of its hole was found, and a hydrogen-like model with a calculated band mass of 0.73 free-electron masses binds it by roughly 0.065 eV. No positive state was found to be stable in the gap.", "Counting from the valence-band top, the study from r²SCAN's energies, in the same gap, has (0/−1) shallow, about 0.065 eV from the valence-band top by a hydrogen-like model.", "At a charge of −1, it has 4 S at 2.24 Å, where Si had 4 S at 2.15 Å.", "In HSE06 some of the charge is in a band at a charge of 0, so that state is left out.", "These further numbers aren't settled. A state at a charge of 0 isn't counted, since some of the charge is in a band. If it is counted, then by HSE06's own states, at 0 and −1, (0/−1) lies 0.18 eV above the valence-band top. The energy of so spread a hole depends on the cell. At its one k-point, the perfect crystal's highest filled level lies 0.14 eV below the valence-band top, and the hole gains up to 0.11 eV by exchange with itself."]}, "run_times": {"this_property": ["Our DFT code, r²SCAN single point (16 atoms, 36 k-points): 13 s on 4 vCPUs (AMD EPYC).", "Our DFT code, HSE06 single point with band energies (16 atoms, 54 k-points, bands at 2 k-points): 2.4 min on 16 vCPUs (AMD EPYC).", "Our DFT code, r²SCAN single point with band energies (16 atoms, 64 k-points, bands at 4 k-points): 13 s on 4 vCPUs (AMD EPYC).", "Our DFT code, r²SCAN DFPT Γ-point phonons, permittivity and Born charges with their ground state (16 atoms, 120 k-points, 504-point k-mesh for the density and further k-points of its own for the field's response): 3.1 min on 16 vCPUs (AMD EPYC).", "pydefect, finite-size charge corrections, 6 runs: 2 s each on 4 vCPUs, summing to 12 s.", "Its runs, timed or not, include those on the perfect crystal, and the semilocal search for the defect's structures."]}}